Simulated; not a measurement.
{"material": "YInO₃/Y₀.₅Bi₀.₅ScO₃ on PbSnO₃(001)", "family": "junctions of perovskite oxides", "design": {"substrate": "PbSnO3", "face": "001", "first": "YInO3", "second": "Y0.5Bi0.5ScO3"}, "junction": "YInO₃/Y₀.₅Bi₀.₅ScO₃ on PbSnO₃(001)", "structure": "perovskite", "substrate": "PbSnO₃", "face": "(001)", "method": {"program": "dft", "version": "0.2.0 for most permittivities and relaxations of superlattices", "settings": "PAW at 520 eV. Each layer is relaxed in r²SCAN as a strained bulk crystal. Its band edges are those of a dielectric-dependent hybrid, which is PBE0 with its share of exact exchange set once to the inverse of the layer's electronic permittivity in r²SCAN. r²SCAN adds the shifts from a finer k-mesh and from spin–orbit coupling. The potentials at the atoms of an r²SCAN superlattice line up the two layers, whose middles are held while the interfaces relax, and the barriers are the mean of its two interfaces'."}, "check_against_measurements": {"summary": "The barrier for holes was compared with five measured junctions (Schafranek et al., 2011; Treske et al., 2015; Baniecki et al., 2017; Kim et al., 2019; Hoffmann et al., 2026), which are too few for a verdict. Two of the five are photoemission values that their authors think 0.3 and 0.4 eV too small, and two more junctions were left out since laboratories disagree. Its mean error was 0.58 eV in a value, more than the measured values' mean size of 0.34 eV, and 0.43 eV in a change between two junctions, which beats predicting no change (0.73 eV) only through one of the five. Two barriers calculated as 1.1 eV were measured as 0.16 and 0.30 eV, and one calculated as −0.54 eV as 0.15 eV. HSE06, which hadn't been chosen beforehand, did better on the same five, with 0.37 eV in a value and 0.16 eV in a change. The barrier for electrons did worse than predicting no change, with a mean error of 1.2 eV on six junctions, whose values were derived from valence offsets and gaps, or from tunnelling fits that their authors call underestimates (Kim et al., 2017 and 2019; Cho et al., 2021). Alloys and the gaps are unchecked.", "properties": {"barrier for holes": {"bar": "missed, with too few cases, an error in a change of 0.43 eV, against a bar of 0.35 and 0.73 for predicting no change, and an error in a value of 0.58 eV, against a bar of 0.17", "least_change_taken_as_resolved": "0.75 eV"}}, "failed": {"barrier for electrons": "an error in a change of 0.83 eV, against a bar of 0.13 and 0.27 for predicting no change"}}, "warnings": "An alloy is one small ordered cell, the interfaces are undoped, and the atoms don't vibrate. Whether a layer could be grown, or would relax its strain, separate or take another structure, is untested. Each bulk layer keeps a centre of inversion, so a ferroelectric is calculated unpolarised. The superlattice's free planes can polarise. In five junctions with a titanate, barring their moves in the plane changed the r²SCAN line-up by up to 0.05 eV. Relaxed in the DFT code's r²SCAN, eleven alloys' lattice constants lay from 0.1% below to 0.8% above the interpolated ones, so an alloy's strains can be out by that much. Two B cations in equal amounts are in rock-salt order, whose gap may be far from a random alloy's. The layers share an AO plane at one interface and a BO₂ plane at the other, and the barriers are the mean of the two. Those planes leave no charge even where the cations' valences differ, so any electron gas is left out.", "definitions": "The barrier for electrons is the second layer's conduction edge less the first's, and that for holes is the first's valence edge less the second's. Of the four methods, the last is the result, and the only one that the check against measurements speaks of. The substrate only sets the lattice in the plane. Strain is positive under tension, against a lattice that in an alloy is interpolated linearly between calculated ones.", "barriers_from_the_first_layer_into_the_second_eV": {"r²SCAN": {"electrons": 0.649, "holes": -0.2}, "HSE06": {"electrons": 0.731, "holes": -0.391}, "dielectric-dependent hybrid": {"electrons": 0.629, "holes": -0.577}, "that hybrid with spin–orbit coupling": {"electrons": -0.023, "holes": -0.571}}, "calculated_alignment": "between straddling and staggered, as one barrier is under 0.1 eV", "layers": [{"material": "YInO₃", "is_an_ordered_model_of_an_alloy": false, "strains_along_the_cell_vectors_in_the_plane_percent": [1.46, 1.46], "principal_strains_in_the_plane_percent": [1.46, 1.46], "strain_along_the_growth_percent": -1.27, "mean_bonds_A": {"In–O": 2.175}, "mean_B_O_B_angles_degrees": {"in the plane": 139.1, "across the plane": 131.0}, "electronic_permittivity_r2scan": 4.27, "share_of_exact_exchange": 0.234, "orbitals_of_the_edges_r2scan": {"valence": {"O 2p": 0.95, "In 4d": 0.048}, "conduction": {"O 2s": 0.261, "O 2p": 0.141, "In 5s": 0.337, "Y 4s": 0.01, "Y 5s": 0.247}}, "gap_eV": {"r²SCAN": 3.294, "HSE06": 4.126, "dielectric-dependent hybrid": 4.701, "that hybrid with spin–orbit coupling": 4.701}, "structure_before_relaxing_A": {"symbols": ["O", "O", "O", "O", "O", "O", "O", "O", "O", "O", "O", "O", "In", "In", "In", "In", "Y", "Y", "Y", "Y"], "cell": [[5.759, 0.0, 0.0], [0.0, 5.759, 0.0], [0.0, 0.0, 7.957386]], "positions": [[1.295775, 1.583725, -0.198937], [4.175275, 1.295775, 0.198937], [1.583725, 4.463225, -0.198937], [4.463225, 4.175275, 0.198937], [0.287947, 0.0, 1.989347], [2.591553, 2.8795, 1.989347], [1.295775, 1.583725, 4.17763], [4.175275, 1.295775, 3.779757], [1.583725, 4.463225, 4.17763], [4.463225, 4.175275, 3.779757], [-0.287947, 0.0, 5.96804], [3.167447, 2.8795, 5.96804], [0.0, 0.0, 0.0], [2.8795, 2.8795, 0.0], [0.0, 0.0, 3.978693], [2.8795, 2.8795, 3.978693], [2.8795, 0.0, 1.989347], [0.0, 2.8795, 1.989347], [2.8795, 0.0, 5.96804], [0.0, 2.8795, 5.96804]]}, "structure_after_relaxing_A": {"symbols": ["O", "O", "O", "O", "O", "O", "O", "O", "O", "O", "O", "O", "In", "In", "In", "In", "Y", "Y", "Y", "Y"], "cell": [[5.759, 0.0, 0.0], [0.0, 5.759, 0.0], [0.0, 0.0, 7.924872]], "positions": [[1.063881, 1.815598, 7.382212], [3.943381, 1.063902, 0.54266], [1.815619, 4.695098, 7.382212], [4.695119, 3.943402, 0.54266], [0.80687, 0.407175, 1.981218], [2.07263, 3.286675, 1.981218], [1.063881, 1.815598, 4.505096], [3.943381, 1.063902, 3.419776], [1.815619, 4.695098, 4.505096], [4.695119, 3.943402, 3.419776], [4.95213, -0.407175, 5.943654], [3.68637, 2.472325, 5.943654], [-0.0, -0.0, 0.0], [2.8795, 2.8795, 0.0], [0.0, -0.0, 3.962436], [2.8795, 2.8795, 3.962436], [2.943289, -0.326724, 1.981218], [-0.063789, 2.552776, 1.981218], [2.815711, 0.326724, 5.943654], [0.063789, 3.206224, 5.943654]]}}, {"material": "Y₀.₅Bi₀.₅ScO₃", "is_an_ordered_model_of_an_alloy": true, "strains_along_the_cell_vectors_in_the_plane_percent": [2.18, 2.18], "principal_strains_in_the_plane_percent": [2.18, 2.18], "strain_along_the_growth_percent": -1.87, "mean_bonds_A": {"Sc–O": 2.13}, "mean_B_O_B_angles_degrees": {"in the plane": 142.9, "across the plane": 138.0}, "electronic_permittivity_r2scan": 5.17, "share_of_exact_exchange": 0.193, "orbitals_of_the_edges_r2scan": {"valence": {"O 2p": 0.835, "Bi 6s": 0.16}, "conduction": {"O 2s": 0.061, "O 2p": 0.124, "Sc 3d": 0.22, "Y 5s": 0.017, "Y 4d": 0.079, "Bi 6s": 0.008, "Bi 6p": 0.483}}, "gap_eV": {"r²SCAN": 3.743, "HSE06": 4.465, "dielectric-dependent hybrid": 4.753, "that hybrid with spin–orbit coupling": 4.106}, "structure_before_relaxing_A": {"symbols": ["O", "O", "O", "O", "O", "O", "O", "O", "O", "O", "O", "O", "Sc", "Sc", "Sc", "Sc", "Y", "Bi", "Y", "Bi"], "cell": [[5.759, 0.0, 0.0], [0.0, 5.759, 0.0], [0.0, 0.0, 7.867426]], "positions": [[1.295775, 1.583725, -0.196698], [4.175275, 1.295775, 0.196698], [1.583725, 4.463225, -0.196698], [4.463225, 4.175275, 0.196698], [0.287932, 0.0, 1.966856], [2.591568, 2.8795, 1.966856], [1.295775, 1.583725, 4.130411], [4.175275, 1.295775, 3.737015], [1.583725, 4.463225, 4.130411], [4.463225, 4.175275, 3.737015], [-0.287932, 0.0, 5.900569], [3.167432, 2.8795, 5.900569], [0.0, 0.0, 0.0], [2.8795, 2.8795, 0.0], [0.0, 0.0, 3.933713], [2.8795, 2.8795, 3.933713], [2.8795, 0.0, 1.966856], [0.0, 2.8795, 1.966856], [2.8795, 0.0, 5.900569], [0.0, 2.8795, 5.900569]]}, "structure_after_relaxing_A": {"symbols": ["O", "O", "O", "O", "O", "O", "O", "O", "O", "O", "O", "O", "Sc", "Sc", "Sc", "Sc", "Y", "Bi", "Y", "Bi"], "cell": [[5.759, 0.0, 0.0], [0.0, 5.759, 0.0], [0.0, 0.0, 7.821345]], "positions": [[1.134796, 1.748032, 7.319188], [3.924511, 1.066299, 0.444139], [1.834489, 4.692701, 7.377205], [4.624204, 4.010968, 0.502156], [0.724138, 0.180632, 1.955336], [2.198745, 3.209609, 1.955336], [1.134796, 1.748032, 4.412829], [3.924511, 1.066299, 3.466533], [1.834489, 4.692701, 4.354812], [4.624204, 4.010968, 3.408516], [5.034862, -0.180632, 5.866009], [3.560255, 2.549391, 5.866009], [-0.0, -0.0, 0.0], [2.8795, 2.8795, 0.0], [-0.0, -0.0, 3.910672], [2.8795, 2.8795, 3.910672], [2.900493, -0.296771, 1.955336], [-0.071789, 2.676832, 1.955336], [2.858507, 0.296771, 5.866009], [0.071789, 3.082168, 5.866009]]}}], "superlattice": {"thicknesses_A": {"Y₀.₅Bi₀.₅ScO₃": 21.5, "YInO₃": 25.8}, "atoms_held": [1, 3, 6, 8, 11, 14, 17, 20, 23, 26, 29, 31, 34, 36, 39, 42, 45, 48, 51, 53, 56, 59, 63, 66, 70, 73, 76, 79, 82, 85, 89, 92, 95, 98, 102, 105, 108, 111, 115, 118], "structure_before_relaxing_A": {"symbols": ["O", "O", "O", "O", "O", "O", "O", "O", "O", "O", "O", "O", "O", "O", "O", "O", "O", "O", "O", "O", "O", "O", "O", "O", "O", "O", "O", "O", "O", "O", "O", "O", "O", "Sc", "Sc", "Sc", "Sc", "Sc", "Sc", "Sc", "Sc", "Sc", "Sc", "Sc", "Y", "Y", "Y", "Bi", "Bi", "Bi", "Y", "Y", "Bi", "Bi", "Bi", "O", "O", "O", "O", "O", "O", "O", "O", "O", "O", "O", "O", "O", "O", "O", "O", "O", "O", "O", "O", "O", "O", "O", "O", "O", "O", "O", "O", "O", "O", "O", "O", "O", "O", "O", "O", "O", "O", "O", "In", "In", "In", "In", "In", "In", "In", "In", "In", "In", "In", "In", "In", "Y", "Y", "Y", "Y", "Y", "Y", "Y", "Y", "Y", "Y", "Y", "Y", "Y"], "cell": [[5.759, 0.0, 0.0], [0.0, 5.759, 0.0], [0.0, 0.0, 47.264533]], "positions": [[1.134796, 1.748032, 46.762376], [1.134796, 1.748032, 7.319188], [1.134796, 1.748032, 15.140533], [3.924511, 1.066299, 8.265484], [3.924511, 1.066299, 16.086829], [1.834489, 4.692701, 46.820393], [1.834489, 4.692701, 7.377205], [1.834489, 4.692701, 15.19855], [4.624204, 4.010968, 8.323501], [4.624204, 4.010968, 16.144846], [0.724138, 0.180632, 1.955336], [0.724138, 0.180632, 9.776681], [0.724138, 0.180632, 17.598026], [2.198745, 3.209609, 1.955336], [2.198745, 3.209609, 9.776681], [2.198745, 3.209609, 17.598026], [1.134796, 1.748032, 4.412829], [1.134796, 1.748032, 12.234174], [1.134796, 1.748032, 20.055519], [3.924511, 1.066299, 3.466533], [3.924511, 1.066299, 11.287878], [3.924511, 1.066299, 19.109223], [1.834489, 4.692701, 4.354812], [1.834489, 4.692701, 12.176157], [1.834489, 4.692701, 19.997502], [4.624204, 4.010968, 3.408516], [4.624204, 4.010968, 11.229861], [4.624204, 4.010968, 19.051206], [5.034862, 5.578368, 5.866009], [5.034862, 5.578368, 13.687354], [3.560255, 2.549391, 5.866009], [3.560255, 2.549391, 13.687354], [3.560255, 2.549391, 21.508699], [0.0, 0.0, 0.0], [0.0, 0.0, 7.821345], [0.0, 0.0, 15.64269], [2.8795, 2.8795, 7.821345], [2.8795, 2.8795, 15.64269], [0.0, 0.0, 3.910672], [0.0, 0.0, 11.732017], [0.0, 0.0, 19.553362], [2.8795, 2.8795, 3.910672], [2.8795, 2.8795, 11.732017], [2.8795, 2.8795, 19.553362], [2.900493, 5.462229, 1.955336], [2.900493, 5.462229, 9.776681], [2.900493, 5.462229, 17.598026], [5.687211, 2.676832, 1.955336], [5.687211, 2.676832, 9.776681], [5.687211, 2.676832, 17.598026], [2.858507, 0.296771, 5.866009], [2.858507, 0.296771, 13.687354], [0.071789, 3.082168, 5.866009], [0.071789, 3.082168, 13.687354], [0.071789, 3.082168, 21.508699], [1.063881, 1.815598, 22.947257], [1.063881, 1.815598, 30.872129], [1.063881, 1.815598, 38.797001], [3.943381, 1.063902, 24.032577], [3.943381, 1.063902, 31.957449], [3.943381, 1.063902, 39.882321], [3.943381, 1.063902, 0.54266], [1.815619, 4.695098, 22.947257], [1.815619, 4.695098, 30.872129], [1.815619, 4.695098, 38.797001], [4.695119, 3.943402, 24.032577], [4.695119, 3.943402, 31.957449], [4.695119, 3.943402, 39.882321], [4.695119, 3.943402, 0.54266], [0.80687, 0.407175, 25.471135], [0.80687, 0.407175, 33.396007], [0.80687, 0.407175, 41.320879], [2.07263, 3.286675, 25.471135], [2.07263, 3.286675, 33.396007], [2.07263, 3.286675, 41.320879], [1.063881, 1.815598, 27.995013], [1.063881, 1.815598, 35.919885], [1.063881, 1.815598, 43.844757], [3.943381, 1.063902, 26.909693], [3.943381, 1.063902, 34.834565], [3.943381, 1.063902, 42.759437], [1.815619, 4.695098, 27.995013], [1.815619, 4.695098, 35.919885], [1.815619, 4.695098, 43.844757], [4.695119, 3.943402, 26.909693], [4.695119, 3.943402, 34.834565], [4.695119, 3.943402, 42.759437], [4.95213, 5.351825, 21.508699], [4.95213, 5.351825, 29.433571], [4.95213, 5.351825, 37.358443], [4.95213, 5.351825, 45.283315], [3.68637, 2.472325, 29.433571], [3.68637, 2.472325, 37.358443], [3.68637, 2.472325, 45.283315], [0.0, 0.0, 23.489917], [0.0, 0.0, 31.414789], [0.0, 0.0, 39.339661], [2.8795, 2.8795, 23.489917], [2.8795, 2.8795, 31.414789], [2.8795, 2.8795, 39.339661], [2.8795, 2.8795, 0.0], [0.0, 0.0, 27.452353], [0.0, 0.0, 35.377225], [0.0, 0.0, 43.302097], [2.8795, 2.8795, 27.452353], [2.8795, 2.8795, 35.377225], [2.8795, 2.8795, 43.302097], [2.943289, 5.432276, 25.471135], [2.943289, 5.432276, 33.396007], [2.943289, 5.432276, 41.320879], [5.695211, 2.552776, 25.471135], [5.695211, 2.552776, 33.396007], [5.695211, 2.552776, 41.320879], [2.815711, 0.326724, 21.508699], [2.815711, 0.326724, 29.433571], [2.815711, 0.326724, 37.358443], [2.815711, 0.326724, 45.283315], [0.063789, 3.206224, 29.433571], [0.063789, 3.206224, 37.358443], [0.063789, 3.206224, 45.283315]]}, "structure_after_relaxing_A": {"symbols": ["O", "O", "O", "O", "O", "O", "O", "O", "O", "O", "O", "O", "O", "O", "O", "O", "O", "O", "O", "O", "O", "O", "O", "O", "O", "O", "O", "O", "O", "O", "O", "O", "O", "Sc", "Sc", "Sc", "Sc", "Sc", "Sc", "Sc", "Sc", "Sc", "Sc", "Sc", "Y", "Y", "Y", "Bi", "Bi", "Bi", "Y", "Y", "Bi", "Bi", "Bi", "O", "O", "O", "O", "O", "O", "O", "O", "O", "O", "O", "O", "O", "O", "O", "O", "O", "O", "O", "O", "O", "O", "O", "O", "O", "O", "O", "O", "O", "O", "O", "O", "O", "O", "O", "O", "O", "O", "O", "In", "In", "In", "In", "In", "In", "In", "In", "In", "In", "In", "In", "In", "Y", "Y", "Y", "Y", "Y", "Y", "Y", "Y", "Y", "Y", "Y", "Y", "Y"], "cell": [[5.759, 0.0, 0.0], [0.0, 5.759, 0.0], [0.0, 0.0, 47.264533]], "positions": [[0.99792, 1.761224, 46.743416], [1.134796, 1.748032, 7.319188], [1.138516, 1.744746, 15.132709], [3.924511, 1.066299, 8.265484], [3.931393, 1.071653, 16.088812], [1.648068, 4.610005, 46.64548], [1.834489, 4.692701, 7.377205], [1.838085, 4.694725, 15.199319], [4.624204, 4.010968, 8.323501], [4.623143, 4.009675, 16.13795], [0.7067, 0.150177, 1.938825], [0.724138, 0.180632, 9.776681], [0.723427, 0.182294, 17.59228], [2.162313, 3.227698, 1.958084], [2.198745, 3.209609, 9.776681], [2.193485, 3.204425, 17.592234], [1.145627, 1.733012, 4.421514], [1.134796, 1.748032, 12.234174], [1.150307, 1.735649, 20.066944], [3.895799, 1.051371, 3.493711], [3.924511, 1.066299, 11.287878], [3.92924, 1.079401, 19.09824], [1.826307, 4.683772, 4.351707], [1.834489, 4.692701, 12.176157], [1.850894, 4.705036, 19.96187], [4.60622, 4.01704, 3.383479], [4.624204, 4.010968, 11.229861], [4.600814, 4.029482, 19.032324], [5.034816, 5.573275, 5.86332], [5.034862, 5.578368, 13.687354], [3.561866, 2.553819, 5.866375], [3.560255, 2.549391, 13.687354], [3.607559, 2.518051, 21.504587], [-0.04486, 0.027927, -0.030285], [0.0, 0.0, 7.821345], [0.002491, 0.001294, 15.641248], [2.8795, 2.8795, 7.821345], [2.875464, 2.878812, 15.639504], [-0.008781, 0.002549, 3.902605], [0.0, 0.0, 11.732017], [0.003768, 0.002422, 19.543743], [2.887448, 2.868813, 3.92126], [2.8795, 2.8795, 11.732017], [2.857569, 2.889057, 19.535938], [2.88671, 5.451416, 2.02008], [2.900493, 5.462229, 9.776681], [2.901679, 5.460349, 17.59196], [5.709303, 2.700059, 1.904617], [5.687211, 2.676832, 9.776681], [5.664751, 2.677962, 17.601826], [2.857053, 0.296025, 5.863049], [2.858507, 0.296771, 13.687354], [0.082639, 3.081775, 5.862301], [0.071789, 3.082168, 13.687354], [0.024074, 3.076288, 21.564638], [1.146805, 1.786278, 22.964152], [1.063881, 1.815598, 30.872129], [0.999095, 1.847612, 38.843137], [4.093485, 1.170074, 24.185471], [3.943381, 1.063902, 31.957449], [3.849915, 1.011829, 39.780618], [3.809601, 0.926798, 0.395749], [2.04424, 4.843074, 23.096096], [1.815619, 4.695098, 30.872129], [1.757429, 4.668956, 38.763411], [4.834555, 3.891304, 23.92189], [4.695119, 3.943402, 31.957449], [4.632858, 3.976524, 39.970248], [4.654646, 3.971643, 0.458472], [0.794944, 0.400587, 25.503895], [0.80687, 0.407175, 33.396007], [0.812153, 0.409319, 41.305658], [2.064753, 3.293078, 25.464297], [2.07263, 3.286675, 33.396007], [2.101648, 3.282072, 41.334474], [0.921608, 1.881406, 27.91451], [1.063881, 1.815598, 35.919885], [1.172897, 1.777021, 43.905255], [3.790794, 1.003357, 27.049906], [3.943381, 1.063902, 34.834565], [4.064366, 1.114031, 42.644579], [1.701914, 4.660368, 28.057409], [1.815619, 4.695098, 35.919885], [1.943746, 4.745287, 43.765154], [4.567408, 4.005818, 26.794562], [4.695119, 3.943402, 34.834565], [4.855836, 3.868684, 42.898274], [5.024831, 5.5909, 21.497795], [4.925471, 5.34082, 29.444562], [4.95213, 5.351825, 37.358443], [4.979105, 5.388045, 45.289887], [3.654867, 2.492215, 29.429372], [3.68637, 2.472325, 37.358443], [3.696355, 2.463098, 45.280933], [0.058538, -0.023586, 23.50162], [0.0, 0.0, 31.414789], [-0.030427, 0.001194, 39.340597], [2.924257, 2.897852, 23.531859], [2.8795, 2.8795, 31.414789], [2.862124, 2.882841, 39.337532], [2.842956, 2.855379, -0.057297], [-0.063157, -0.00235, 27.458461], [0.0, 0.0, 35.377225], [0.049942, 0.011174, 43.309671], [2.823904, 2.894748, 27.460032], [2.8795, 2.8795, 35.377225], [2.938969, 2.870991, 43.295215], [2.927493, 5.458717, 25.450274], [2.943289, 5.432276, 33.396007], [2.931193, 5.447074, 41.324341], [5.695648, 2.543761, 25.510661], [5.695211, 2.552776, 33.396007], [5.720504, 2.556424, 41.319774], [2.844054, 0.316715, 21.419148], [2.819631, 0.319708, 29.406168], [2.815711, 0.326724, 37.358443], [2.814471, 0.303287, 45.344046], [0.062656, 3.219043, 29.468879], [0.063789, 3.206224, 37.358443], [0.06914, 3.223466, 45.237816]]}}, "run_times": ["r²SCAN relaxation of a strained layer in the DFT code, 4 runs (20 atoms): 29 to 67 s each on 16 vCPUs (AMD EPYC).", "r²SCAN bands and permittivity of a strained layer in the DFT code, 2 runs (20 atoms): 48 to 80 s each on 16 vCPUs (AMD EPYC).", "r²SCAN, HSE06, dielectric-dependent hybrid and spin–orbit levels of a strained layer in the DFT code, 2 runs (20 atoms): 154 to 239 s each on 16 vCPUs (Intel Xeon).", "r²SCAN relaxation of the superlattice (120 atoms): 246 s on 16 vCPUs (AMD EPYC)."]}